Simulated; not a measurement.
{"formula": "V2O5", "space_group": "Pmmn", "property": "point defect", "of": {"defect": "interstitial O"}, "method": {"name": "HSE06 supercell at one k-point, with the atoms held where r²SCAN+rVV10 left them after a search in PBEsol, and corrected for its size", "program": "VASP 6.6.1, with our DFT code for the band gap and the permittivities, and pydefect 0.10.1 for the correction", "known_error": "This sort of defect wasn't checked systematically, but donors' levels deeper than 0.1 eV were 0.3 eV from measured ones on average, and anion vacancies' 0.5 eV."}, "notes": ["Charges from 0 to −2 were calculated, in a supercell of 112 atoms whose images lie 11.0 Å apart. There, at one mean-value k-point, away from Γ, VASP relaxed nine defect structures with PBEsol, and then, with r²SCAN+rVV10, the best at each charge that the defect held. A relaxation stops, often at its first step in the second functional, once it is predicted to gain under 4 meV more in the first or 8 meV in the second, and that gain is counted. One that runs out of steps may have up to 50 meV left. The size correction (after Kumagai and Oba) uses a static permittivity of 5 to 27 by axis.", "Only its likeliest places were calculated, so a lower one may have been missed. Only the nearest neighbours are listed, so longer bonds may be left out.", "In such a compound of V, HSE06's gap may be too wide as well as too narrow, and the levels' depths err with it.", "The remaining notes are on the crystal's structure and ground state.", "A real form can lie above another if it is made at high pressure or temperature. DFT can also misrank two forms, as r²SCAN puts rutile above anatase, and hcp Co above bcc.", "In our tests on thirteen oxides of pentavalent V, the gap in r²SCAN was from 13% narrower than the measured one to 30% wider, and more often wider."], "caution": "Some of these results are doubtful; see the notes after them.", "structure": {"origin_choice": 2, "cell": {"a": 3.535, "b": 11.563, "c": 4.222}, "sites": [["V", "4e", 0.25, 0.1018, 0.1119], ["O", "2a", 0.25, 0.25, 0.0065], ["O", "4e", 0.25, 0.1032, 0.4852], ["O", "4e", 0.25, 0.5687, 0.9962]], "relaxed_in": "r²SCAN+rVV10", "starting_structure": "a measured one from the Crystallography Open Database"}, "values": {"host_band_gap_eV": 3.26, "stable_charges": [0, -2], "further_charges_may_be_stable": true, "transition_levels": [{"charges": "0/-2", "above_valence_band_eV": 2.82, "below_conduction_band_eV": 0.45}]}, "ground_state": {"method": "r²SCAN+rVV10", "program": "our DFT code", "energy_above_hull_meV_per_atom": 13, "magnetic_order": "none"}, "notes_on_the_results": {"notes": ["VASP then ran HSE06 on three of the defect's structures and on the perfect cell, with the atoms held. Those are the states that were stable in r²SCAN or might become so, and the hybrid hasn't tested any other charge. The valence-band top is the perfect cell's highest level, moved by r²SCAN's step from its k-point to the true top, and the gap of 3.3 eV is HSE06's by our DFT code.", "As the Fermi level rises through the gap, the defect's charge goes from 0 to −2. (0/−2) lies 2.82 eV above the valence-band top and 0.45 eV below the conduction-band bottom. It takes more than one electron at once (negative U), and there the charge −1 lies 1.23 eV higher. No positive state was found to be stable in the gap.", "Counting from the valence-band top, the study from r²SCAN+rVV10's energies, in the same gap, has (0/−2) at 2.63 eV.", "At a charge of −2, it has 1 V at 1.61 Å, and one V atom has moved 1.1 Å towards it. At a charge of 0, it has 1 O at 1.45 Å, and one O atom has moved 0.8 Å away from it.", "At a charge of 0, HSE06 leaves a force of 1.3 eV/Å, net of any in the perfect cell, on an atom, so that state might gain up to some tenths of an eV by relaxing.", "No run was made at a positive charge, since the search stops where PBEsol shows no level of the defect's own for more holes, so such a state isn't ruled out.", "The remaining notes are on the crystal's structure and ground state.", "The crystal's relaxation began in space group Pmn2_1 with 14 atoms in the primitive cell, and ended within 0.03 Å of the higher symmetry of space group Pmmn.", "The crystal lies 13 meV per atom above another structure of this formula, one from our own calculations in space group P4/n."]}, "run_times": {"this_property": ["Our DFT code, r²SCAN single point, 2 runs (14 atoms): 6 s (48 k-points) and 9 s (224 k-points) on 4 vCPUs (AMD EPYC).", "Our DFT code, r²SCAN single point with band energies (14 atoms, 48 k-points, bands at 97 k-points): 7 s on 16 vCPUs (AMD EPYC).", "Our DFT code, r²SCAN single point with band energies, 3 runs (14 atoms): from 8 s (48 k-points, bands at 31 k-points) to 9 s (120 k-points, bands at 4 k-points) on 4 vCPUs (AMD EPYC), summing to 25 s.", "Our DFT code, HSE06 single point with band energies (14 atoms, 64 k-points, bands at 3 k-points): 49 s on 16 vCPUs (AMD EPYC).", "Our DFT code, r²SCAN DFPT Γ-point phonons, permittivity and Born charges with their ground state (14 atoms, 100 k-points, further k-points of its own for the field's response): 31 s on 16 vCPUs (AMD EPYC).", "pydefect, finite-size charge corrections, 8 runs: 2 to 4 s each on 4 vCPUs, summing to 22 s.", "Its runs, timed or not, include those on the perfect crystal, and the semilocal search for the defect's structures."]}}